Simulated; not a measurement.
{"formula": "USe2O7", "space_group": "P-1", "property": "spin–orbit splittings at the band edges", "method": {"name": "r²SCAN with spin–orbit coupling", "program": "dft", "known_error": "In our tests on 11 semiconductors with no atom heavier than tellurium, r²SCAN's split-off energies were typically 5% under the measured ones (in Carrier and Wei, arXiv:cond-mat/0403409), while its gaps are usually too narrow, and its spin splittings have had only one test against measurement (Sakano et al., arXiv:1205.3005)."}, "notes": ["The bands, and so the gap, were made self-consistent with spin–orbit coupling, with no atom moved.", "The crystal has an inversion, which with time reversal keeps every level twofold, so no band's spins are split.", "Coordinates of k are in the reciprocal axes of the conventional cell.", "The remaining notes are on the crystal's structure and ground state.", "Where empty 5f levels set the gap, that in r²SCAN+rVV10 can be far narrower than a hybrid functional's, and we haven't tested it against measurement.", "With spin–orbit coupling a gap in r²SCAN+rVV10 is usually too narrow, so it needn't be nearer the real one than the gap without."], "caution": "The crystal's structure or ground state is in some doubt; see the notes after the results.", "values": {"r²SCAN_gap_without_the_coupling_eV": 2.54, "r²SCAN_gap_with_the_coupling_eV": 2.22, "valence_top_at": "Γ", "conduction_bottom_at": "near k = (0.04, −0.08, 0.5)", "valence_spin_splitting_meV": 0, "valence_spin_splitting_coefficient_α_eV_Å": 0, "conduction_spin_splitting_meV": 0, "conduction_spin_splitting_coefficient_α_eV_Å": 0}, "structure": {"cell": {"a": 6.691, "b": 9.386, "c": 11.333, "alpha": 109.56, "beta": 92.92, "gamma": 94.12}, "sites": [["U", "2i", 0.0735, 0.4541, 0.2621], ["U", "2i", 0.3702, 0.8482, 0.26], ["Se", "2i", 0.0109, 0.133, 0.3829], ["Se", "2i", 0.1565, 0.2484, 0.8491], ["Se", "2i", 0.432, 0.5406, 0.8459], ["Se", "2i", 0.4636, 0.2673, 0.3859], ["O", "2i", 0.0182, 0.3488, 0.0993], ["O", "2i", 0.0419, 0.6858, 0.2098], ["O", "2i", 0.0674, 0.7495, 0.6875], ["O", "2i", 0.0977, 0.9959, 0.2626], ["O", "2i", 0.1338, 0.5651, 0.4225], ["O", "2i", 0.2472, 0.232, 0.4652], ["O", "2i", 0.2647, 0.5061, 0.7229], ["O", "2i", 0.286, 0.1803, 0.723], ["O", "2i", 0.3061, 0.4289, 0.9286], ["O", "2i", 0.3438, 0.8719, 0.4205], ["O", "2i", 0.3471, 0.3104, 0.2676], ["O", "2i", 0.3923, 0.8169, 0.0978], ["O", "2i", 0.39, 0.5772, 0.2181], ["O", "2i", 0.4749, 0.9066, 0.6884]], "relaxed_in": "r²SCAN+rVV10", "starting_structure": "a calculated one from the Materials Project"}, "ground_state": {"method": "r²SCAN+rVV10", "program": "dft", "energy_above_hull_meV_per_atom": 2, "magnetic_order": "none"}, "notes_on_the_results": {"notes": ["Without the coupling, neither edge is a threefold level that lies clear of the other bands, so no split-off energy is given.", "The remaining notes are on the crystal's structure and ground state.", "The ground state's band edges weren't searched for again with spin–orbit coupling, so its gap with that may be too wide."]}, "run_times": {"this_property": ["r²SCAN single point, 2 runs (40 atoms): 13 s (18 k-points) and 25 s (60 k-points) on 16 vCPUs (AMD EPYC).", "r²SCAN single point with band energies, 2 runs (40 atoms, 18 k-points): 21 s (bands at 29 k-points) and 53 s (bands at 81 k-points) on 16 vCPUs.", "r²SCAN+SOC single point with band energies (40 atoms, 18 k-points, with a search for the band edges over many further k-points): 32 s on 16 vCPUs (AMD EPYC).", "Together these used 38 vCPU-minutes."]}}